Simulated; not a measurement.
{"material": "amorphous Hf₆₇Al₃₃ oxynitride with 14% N", "nominal_atomic_percent": {"Al": 12.15, "Hf": 24.68, "N": 8.84, "O": 54.32}, "how_its_cells_were_made": "The learned potential PET-MAD-S 1.6 cooled 6 melts of about 101 atoms (starting temperature 4200 to 4500 K) at 92 to 98 K/ps, with its pressure corrected to DFT's, to 45% of their starting temperature, and then to 300 K in a few ps. VASP, in r²SCAN+rVV10 without spin, then relaxed each glass's atoms and volume at 0 K. Springs kept the hot anions from pairing. So fast a quench leaves more disorder than a real glass has, and the composition may really crystallise or unmix.", "cell": "Number 6 of 6. One cell's values scatter about the glass's.", "atoms_in_the_cell": {"Al": 13, "Hf": 25, "N": 9, "O": 56}, "structure": {"method": "A learned potential's quench, last relaxed in r²SCAN+rVV10 by our DFT code.", "cubic_cell_side_angstrom": 10.732, "positions_angstrom": {"Al": [[7.8, 3.95, 1.7], [9.2, 5.37, 6.34], [3.44, 5.32, 5.52], [0.99, 2.13, 8.44], [1.3, 9.54, 8.0], [4.94, 3.11, 1.92], [3.12, 8.21, 5.5], [3.47, 0.75, 8.4], [6.59, 0.97, 9.37], [4.93, 0.37, 0.67], [4.78, 8.5, 2.78], [9.78, 10.72, 8.87], [6.09, 3.79, 7.13]], "Hf": [[1.63, 7.61, 2.99], [7.78, 9.46, 3.92], [9.68, 5.53, 3.51], [2.76, 8.77, 10.46], [10.58, 4.45, 0.6], [0.98, 5.69, 8.04], [4.67, 6.48, 7.81], [6.45, 6.9, 5.27], [6.93, 1.79, 4.3], [10.5, 0.38, 3.34], [3.02, 0.14, 2.86], [10.33, 8.34, 5.95], [4.24, 3.34, 9.53], [7.71, 7.21, 1.53], [4.34, 5.83, 0.62], [3.73, 2.08, 5.93], [1.24, 1.46, 0.46], [7.45, 5.81, 9.19], [10.33, 2.65, 5.91], [8.39, 10.54, 0.87], [6.06, 8.38, 9.87], [2.03, 3.69, 3.01], [8.75, 2.93, 8.91], [5.98, 9.69, 6.71], [10.4, 7.6, 10.52]], "N": [[0.11, 5.71, 9.83], [6.2, 6.49, 0.25], [10.27, 4.46, 5.09], [6.37, 7.85, 3.4], [6.55, 7.28, 8.12], [10.26, 6.66, 7.07], [5.25, 5.37, 6.02], [4.73, 8.14, 6.33], [8.15, 4.46, 7.57]], "O": [[1.56, 1.61, 2.57], [1.54, 3.46, 1.03], [8.41, 7.24, 10.2], [6.58, 10.08, 8.6], [6.57, 2.94, 2.6], [2.9, 9.86, 8.67], [9.73, 6.41, 1.46], [5.82, 2.7, 5.67], [1.62, 8.79, 6.3], [8.29, 4.08, 10.65], [9.49, 3.74, 2.27], [4.03, 1.71, 1.46], [8.46, 0.94, 9.63], [8.87, 8.88, 2.25], [3.7, 7.47, 1.75], [3.81, 4.4, 2.42], [2.43, 10.52, 0.8], [9.59, 9.51, 10.22], [5.65, 4.83, 8.69], [7.59, 8.6, 5.84], [2.81, 6.68, 4.54], [0.74, 0.41, 9.28], [9.61, 9.86, 4.71], [10.28, 9.67, 7.52], [6.79, 2.44, 8.41], [3.38, 8.99, 3.89], [2.19, 1.39, 7.17], [4.63, 9.58, 10.54], [10.24, 0.73, 1.31], [2.5, 2.15, 9.52], [4.57, 0.45, 6.95], [3.18, 4.95, 9.95], [8.3, 6.17, 5.03], [1.22, 8.12, 9.15], [0.59, 1.5, 4.76], [10.6, 2.77, 10.01], [3.91, 1.38, 4.11], [1.3, 7.93, 1.03], [10.72, 7.35, 4.13], [7.65, 5.46, 2.59], [1.04, 5.39, 2.69], [4.77, 1.22, 9.6], [9.95, 1.69, 7.73], [7.0, 9.06, 0.73], [8.16, 0.53, 2.93], [2.77, 6.01, 7.07], [6.43, 10.68, 4.93], [2.79, 3.77, 5.0], [6.63, 0.88, 0.46], [4.86, 10.17, 2.24], [4.08, 7.33, 9.67], [8.56, 2.11, 5.19], [0.71, 3.74, 7.59], [1.18, 9.72, 3.17], [4.26, 3.2, 7.55], [5.35, 3.91, 0.43]]}}, "density": {"method": "The volume that VASP's r²SCAN+rVV10 gave after the learned potential's quench.", "known_error": "It was 4% from the measured density (root mean square) in 45 oxide glasses and dense films.", "g_per_cm3": 7.84}, "thermal_conductivity": {"method": "Calculated by the harmonic theory of Allen and Feldman, in r²SCAN+rVV10 without spin, by our plane-wave PAW DFT code. That relaxed the cell's atoms again at its volume, to 0.003 eV/Å, and found its force constants by perturbation theory, at 500 eV and Γ. They were interpolated to 4×4×4 wavevectors, with the long-ranged forces of the Born charges. A mode's diffusivity sums its couplings to the others by the heat flux, and we gave that sum's delta function a Gaussian's standard deviation of 1.2 meV, which is four spacings of the lower half of the modes. The modes have Bose–Einstein statistics, and the structure is frozen at every temperature. Anharmonicity, the long free paths of sound waves, any electrons' heat and a film's interfaces are left out.", "known_error": "It usually reads low, and it failed its check on films. For about 55 bulk oxide glasses at room temperature, it gave a median 0.8 of the measured value, and 0.65 to 1.1 for eight in ten. About a quarter of those were measured as diffusivities, which we multiplied by our own heat capacities. For 19 oxide and nitride films the median was 0.8 too, but that range was 0.5 to 1.6, and it predicted the changes between one laboratory's films no better than assuming none. In–Zn and In–Ga–Zn oxides read 0.45 to 0.75, and no oxide of Hf or Zr could be checked. Other temperatures are nearly unchecked, and the cold values can be much lower still, as Si₃N₄'s was at 100 K.", "at_300_k_w_per_m_k": 0.803, "along_x_y_and_z_at_300_k_w_per_m_k": [0.798, 0.796, 0.814], "by_temperature_w_per_m_k": {"100 K": 0.364, "150 K": 0.517, "200 K": 0.64, "250 K": 0.734, "300 K": 0.803, "400 K": 0.892, "500 K": 0.943, "600 K": 0.974}}, "dielectric_response": {"method": "Perturbation theory in r²SCAN+rVV10 by our DFT code, on a shifted 2×2×2 mesh, with the ions' part from the harmonic modes at Γ. One soft mode can dominate that part in a cell.", "known_error": "These weren't themselves checked against measurements. In 356 oxide cells both constants were a median 2% above those of a method in VASP, whose static constant erred by about 25% against measured oxides. That one was 1.6 to 1.8 times too high for five of nine films with much La or Zr, and only 0.4 to 0.6 of the four highest measured constants, those of Nb₂O₅, SrTa₂O₆, LaLuO₃ and a bismuth borate.", "electronic_dielectric_constant": 4.26, "static_dielectric_constant": 16.4, "mean_born_charges_e": {"Al": 2.95, "Hf": 4.79, "N": -2.85, "O": -2.37}}, "run_times": ["r²SCAN+rVV10 relaxation, perturbation theory with a field and Allen–Feldman sums in our DFT code (103 atoms): 828 s on 16 vCPUs (AMD EPYC)."]}